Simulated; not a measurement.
{"formula": "MgSe", "space_group": "F-43m", "property": "point defect", "of": {"defect": "N on Se's site"}, "method": {"name": "HSE06 supercell at one k-point, with the atoms held where r²SCAN+rVV10 left them after a search in PBEsol, and corrected for its size", "program": "VASP 6.6.1, with our DFT code for the band gap and the permittivities, and pydefect 0.10.1 for the correction", "known_error": "Only two deep acceptors' levels were checked, which were 0.06 and 0.13 eV deeper than measured; it binds localised holes less deeply than our study in r²SCAN, by up to 2 eV in the widest gaps."}, "notes": ["Charges from +3 to −1 were calculated, in a supercell of 54 atoms whose images lie 12.6 Å apart. There, at one mean-value k-point, away from Γ, VASP relaxed 22 defect structures with PBEsol, and then, with r²SCAN+rVV10, the best at each charge that the defect held. A relaxation stops, often at its first step in the second functional, once it is predicted to gain under 4 meV more in the first or 8 meV in the second, and that gain is counted. One that runs out of steps may have up to 50 meV left. The size correction (after Kumagai and Oba) uses a static permittivity of 6.6.", "Only the nearest neighbours are listed, so longer bonds may be left out.", "The remaining notes are on the crystal's structure and ground state.", "The gap in r²SCAN+rVV10 is typically 20 to 30% too narrow, by our tests."], "caution": "Some of these results are doubtful; see the notes after them.", "structure": {"cell": {"a": 5.928}, "sites": [["Mg", "4a", 0, 0, 0], ["Se", "4c", 0.25, 0.25, 0.25]], "relaxed_in": "r²SCAN+rVV10", "starting_structure": "a calculated one from the Open Quantum Materials Database"}, "values": {"host_band_gap_eV": 3.67, "stable_charges": [3, 2, 1, 0, -1], "further_charges_may_be_stable": true, "transition_levels": [{"charges": "+3/+2", "above_valence_band_eV": 0.01, "below_conduction_band_eV": 3.66}, {"charges": "+2/+1", "above_valence_band_eV": 0.11, "below_conduction_band_eV": 3.56}, {"charges": "+1/0", "above_valence_band_eV": 0.51, "below_conduction_band_eV": 3.16}, {"charges": "0/-1", "above_valence_band_eV": 0.74, "below_conduction_band_eV": 2.93}]}, "ground_state": {"method": "r²SCAN+rVV10", "program": "our DFT code", "energy_above_hull_meV_per_atom": 24, "magnetic_order": "none"}, "notes_on_the_results": {"notes": ["VASP then ran HSE06 on five of the defect's structures and on the perfect cell, with the atoms held. Those are the states that were stable in r²SCAN or might become so, and the hybrid hasn't tested any other charge. The valence-band top is the perfect cell's highest level, moved by r²SCAN's step from its k-point to the true top, and the gap of 3.7 eV is HSE06's by our DFT code.", "As the Fermi level rises through the gap, the defect's charge goes from +3 to +2, then +1, then 0, then −1. (+3/+2) lies 0.01 eV above the valence-band top and 3.66 eV below the conduction-band bottom. (+2/+1) lies 0.11 eV above the valence-band top and 3.56 eV below the conduction-band bottom. (+1/0) lies 0.51 eV above the valence-band top and 3.16 eV below the conduction-band bottom. (0/−1) lies 0.74 eV above the valence-band top and 2.93 eV below the conduction-band bottom.", "Counting from the valence-band top, the study from r²SCAN+rVV10's energies, in the same gap, has (0/−1) at 1.12 eV. That study's energy at a charge of 0 isn't plain r²SCAN's, whose self-interaction tends to spread a carrier. The trapped hole's energy is taken from its orbital, as calculated in the same structure without that carrier.", "At a charge of −1, it has 4 Mg at 2.04 Å, where Se had 4 Mg at 2.57 Å. At a charge of 0, with one unpaired electron and 78% of the atoms' spin on one N, it has 4 Mg at 2.13 to 2.25 Å, where Se had 4 Mg at 2.57 Å. At a charge of +1, it has 1 Se at 2.02 Å and 3 Mg at 2.09 to 2.11 Å, where Se had 4 Mg at 2.57 Å (of which 1 Mg is now 4.24 Å away), and lies 1.2 Å off the site, and one Se atom has moved 1.1 Å towards the defect's site. At a charge of +2, with one unpaired electron and 80% of the atoms' spin on one Se and one N, it has 1 Se at 1.88 Å and 3 Mg at 2.15 to 2.20 Å, where Se had 4 Mg at 2.57 Å (of which 1 Mg is now 4.22 Å away), and lies 1.1 Å off the site, and one Se atom has moved 1.4 Å towards the defect's site. At a charge of +3, it has 1 Se at 1.86 Å and 3 Mg at 2.11 to 2.20 Å, where Se had 4 Mg at 2.57 Å (of which 1 Mg is now 4.14 Å away), and lies 1.1 Å off the site, and one Se atom has moved 1.9 Å towards the defect's site, and two Se have formed a bond of 2.46 Å.", "With self-interaction taken out, the study in r²SCAN traps a hole 1.12 eV from the valence-band top, at a charge of 0. Methods can differ by half an eV or more on such a carrier, even on one structure.", "That near the valence-band top, and at so high a charge, (+3/+2) and (+2/+1) may not lie in the gap at all, given the error of the correction for the cell's size.", "No starting structure put a second hole into the first one's distortion, so a state with two may lie lower than any here, which would deepen its level or add one.", "The charges +2 and 0 are stable by 0.11 eV at most, which is within this method's error, so they may not all be stable. HSE06 often makes so wide a gap too narrow, by a few tenths of an eV or, in the widest, by over 2 eV, so levels may lie further from one edge or both than is given, and one just inside the true gap may be missed.", "The remaining notes are on the crystal's structure and ground state.", "The crystal lies 24 meV per atom above another structure of this formula, a measured one (COD 9008673) in space group Fm-3m."]}, "run_times": {"this_property": ["Our DFT code, r²SCAN single point, 2 runs (2 atoms): 3 s (9×9×9 k-mesh) and 4 s (6×6×6 k-mesh) on 4 vCPUs (AMD EPYC).", "Our DFT code, r²SCAN single point with band energies, 2 runs (2 atoms, 6×6×6 k-mesh): 3 s (bands at 45 k-points) and 5 s (bands at 2 k-points) on 4 vCPUs (AMD EPYC).", "Our DFT code, HSE06 single point with band energies (2 atoms, 5×5×5 k-mesh, bands at 2 k-points): 7 s on 16 vCPUs (AMD EPYC).", "Our DFT code, r²SCAN single point with band energies (2 atoms, 7×7×7 k-mesh, bands at 4 k-points): 3 s on 4 vCPUs (Intel Xeon 6975P-C).", "Our DFT code, r²SCAN DFPT Γ-point phonons, permittivity and Born charges with their ground state (2 atoms, 6×6×6 k-mesh, further k-points of its own for the field's response): 8 s on 4 vCPUs (Intel Xeon Platinum 8488C).", "pydefect, finite-size charge corrections, 35 runs: 1 to 3 s each on 4 vCPUs, summing to 80 s.", "Its runs, timed or not, include those on the perfect crystal, and the semilocal search for the defect's structures."]}}